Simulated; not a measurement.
{"formula": "Y2IrAl8", "space_group": "P4/mmm", "property": "plasma frequency and Fermi velocity", "method": {"name": "r²SCAN", "program": "The DFT code and BoltzTraP2 26.3.1", "known_error": "In our tests on 28 metals, its plasma frequencies missed the measured ones by 13% in the median and were mostly too high, most of all in the magnets Fe and FeSn, at 1.7 and 2.6 times the measured."}, "notes": ["BoltzTraP2 interpolated the bands from 105 irreducible k-points. The sums over the Fermi surface are at 300 K, without spin–orbit coupling. The plasma frequency is Drude's, unscreened. All electrons are taken to have one mean free path λ, which isn't calculated. Correlations that make electrons heavier are left out."], "values": {"plasma_frequency_eV": 4.63, "rms_fermi_velocity_1e5_m_per_s": 7.68, "resistivity_times_mean_free_path_1e-16_ohm_m2": 18.6, "lowest_plasma_frequency_eV": 3.23, "highest_plasma_frequency_eV": 5.19, "resistivity_times_mean_free_path_along_best_axis_1e-16_ohm_m2": 15.3, "resistivity_times_mean_free_path_along_worst_axis_1e-16_ohm_m2": 32.1}, "structure": {"cell": {"a": 4.267, "c": 11.155}, "sites": [["Y", "2g", 0, 0, 0.3091], ["Ir", "1a", 0, 0, 0], ["Al", "2e", 0, 0.5, 0.5], ["Al", "2h", 0.5, 0.5, 0.3058], ["Al", "4i", 0, 0.5, 0.1205]], "relaxed_in": "r²SCAN", "starting_structure": "a calculated one from the Open Quantum Materials Database"}, "ground_state": {"method": "r²SCAN", "program": "dft", "energy_above_hull_meV_per_atom": 25, "magnetic_order": "none"}, "notes_on_the_results": {"notes": ["The plasma frequency is 5.19 eV in the ab plane and 3.23 along c, with a root mean square of 4.63. On their own k-mesh, these sums have 0.26 states per eV and atom at the Fermi level.", "The resistivity times λ is 15.3 × 10⁻¹⁶ Ω m² in the ab plane and 32.1 along c, with a harmonic mean of 18.6."]}, "run_times": {"this_property": ["r²SCAN single point with band energies (11 atoms, 256 k-points, bands at 50 k-points): 20 s on 4 vCPUs (AMD EPYC).", "r²SCAN single point with band energies, 2 runs (11 atoms, 256 k-points): 9 s (bands at 105 k-points) and 10 s (bands at 320 k-points) on 16 vCPUs (AMD EPYC).", "BoltzTraP2, band interpolation and Boltzmann transport, 2 runs (11 atoms, 6 bands): 6 s (50 irreducible k-points) and 6 s (105 irreducible k-points) on 4 vCPUs (AMD EPYC).", "Together these used 7.2 vCPU-minutes."]}}